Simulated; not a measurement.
{"formula": "Li3Cu3Ta2S8", "space_group": "I222", "property": "relaxed structure and formation energy", "method": {"name": "r²SCAN", "program": "dft", "known_error": "On compounds other than oxides and halides in our tests, it missed measured formation enthalpies by 0.06 eV per atom and volumes by 1.6% on average. Its competing phases and elements may have used any of our builds. Put on one zero, their energies agreed within 0.13 meV per atom in nine of ten, but about one magnetic run in fifty ended in another state."}, "notes": ["The values with spin–orbit coupling rest on a further run, with no atom moved. All the others leave it out.", "The hull is built from a list of measured and predicted phases of these elements, in the same method. Most of those were relaxed by a learned potential and then loosely by DFT, which in a few left the potential's cell as it was.", "In our tests the cohesive energies of 22 transition metals missed by 0.4 eV per atom on average, and a compound carries its elements' errors in proportion.", "A label such as Li1 counts that element's sites, in the structure's order.", "The formation energy is relative to bcc Li, fcc Cu, bcc Ta and orthorhombic S₈.", "Our list of phases has no other structure of this formula, so none was compared.", "r²SCAN puts Cu's and Ag's filled d levels too high, so such a compound's gap is typically 0.6 to 1.1 eV too narrow, and can close."], "values": {"formation_energy_eV_per_atom": -1.02, "energy_above_hull_meV_per_atom": 35, "cohesive_energy_eV_per_atom": 4.52, "band_gap_eV": 2.34, "gap_is_direct": false, "least_direct_gap_eV": 2.37, "density_g_per_cm3": 3.92, "volume_Å3_per_atom": 21.99, "magnetic_order": "none", "formation_energy_with_spin_orbit_eV_per_atom": -1.018, "band_gap_with_spin_orbit_eV": 2.31, "least_direct_gap_with_spin_orbit_eV": 2.33, "dimensions_of_bonding": 3, "is_polar": false, "nearest_neighbours_Å": {"Ta–S": 2.29, "Cu–S": 2.31, "Li–S": 2.48}, "neighbours": {"Li1": "4 S at 2.50 Å and 2 Cu at 2.89 Å [LiS₄ tetrahedron, angles 101 to 116°]", "Li2": "4 S at 2.48 Å [LiS₄ tetrahedron, angles 99 to 120°]", "Cu1": "4 S at 2.33 Å, 2 Ta at 2.77 Å and 2 Li at 2.89 Å [CuS₄ tetrahedron, angles 106 to 112°]", "Cu2": "4 S (2 at 2.31 and 2 at 2.34 Å) and 2 Ta at 2.81 Å [CuS₄ tetrahedron, angles 104 to 118°]", "Ta": "4 S (2 at 2.29 and 2 at 2.30 Å) and 3 Cu (1 at 2.77 and 2 at 2.81 Å) [TaS₄ tetrahedron, angles 106 to 115°]", "S1": "1 Ta at 2.30 Å, 2 Cu at 2.31 and 2.33 Å and 1 Li at 2.50 Å", "S2": "1 Ta at 2.29 Å, 1 Cu at 2.34 Å and 2 Li at 2.48 Å"}, "shortest_distances_of_other_pairs_Å": {"Li–Ta": 3.8, "Cu–Cu": 3.83}, "lowest_mixture_of_other_formulas": [{"formula": "Cu3TaS4", "space_group": "P-43m", "share_of_atoms": 0.5, "formation_energy_eV_per_atom": -0.722, "structure_is_from": "the Materials Project"}, {"formula": "Li3TaS4", "space_group": "I-43m", "share_of_atoms": 0.5, "formation_energy_eV_per_atom": -1.388, "structure_is_by_analogy": true}], "energy_above_that_mixture_meV_per_atom": 35}, "structure": {"cell": {"a": 5.611, "b": 5.789, "c": 21.663}, "sites": [["Li", "2a", 0, 0, 0], ["Li", "4i", 0, 0, 0.2411], ["Cu", "2d", 0, 0.5, 0], ["Cu", "4i", 0, 0, 0.3796], ["Ta", "4j", 0, 0.5, 0.1278], ["S", "8k", 0.2349, 0.2751, 0.935], ["S", "8k", 0.2438, 0.2238, 0.6843]], "relaxed_in": "r²SCAN", "before_relaxation": {"source": "a calculated one from the Open Quantum Materials Database", "space_group": "C2", "cell": {"a": 21.769, "b": 5.618, "c": 5.857, "beta": 102.16}, "sites": [["Li", "2a", 0, 0, 0], ["Li", "4c", 0.2371, 0.0871, 0.2203], ["Cu", "2b", 0, 0.0586, 0.5], ["Cu", "4c", 0.1214, 0.5598, 0.6396], ["Ta", "4c", 0.1295, 0.0598, 0.6472], ["S", "4c", 0.0595, 0.2913, 0.7972], ["S", "4c", 0.0723, 0.8251, 0.3549], ["S", "4c", 0.1808, 0.8038, 0.9307], ["S", "4c", 0.1932, 0.319, 0.5014]]}}, "notes_on_the_results": {"notes": ["DFT reaches this structure both by itself and after a learned potential has taken the relaxation's first steps. No distortion of lower symmetry was looked for, except any that an order of spins or orbitals brings, so the crystal may be unstable against one.", "The crystal's relaxation began in space group C2 with 16 atoms in the primitive cell, and ended within 0.03 Å of the higher symmetry of space group I222.", "Through its 4 S, Li1 shares edges with 2 Cu, and corners with 4 Cu and 4 Ta. Through its 4 S, Li2 shares an edge with 1 Cu, and corners with 4 Li (Li–S–Li 109°), 2 Cu and 4 Ta. Through its 4 S, Cu1 shares edges with 2 Li and 2 Ta, and corners with 4 Cu (Cu–S–Cu 111°). Through its 4 S, Cu2 shares edges with 1 Li and 2 Ta, and corners with 4 Li and 2 Cu (Cu–S–Cu 111°). Through its 4 S, Ta shares edges with 3 Cu, and corners with 6 Li.", "No moments survive from a start with parallel spins.", "The band gap is indirect, from the zone-boundary point k = (0.5, 0.5, 0) to a point near k = (0.44, 0, 1). The least direct gap lies at a point near k = (0.46, 0, 1). Here k is in the reciprocal axes of the conventional cell."]}, "run_times": {"relaxation_and_ground_state": ["The learned potential PET-MAD, first guess at the structure, which DFT may not use (16 atoms): 34 s on 4 vCPUs (AMD EPYC).", "r²SCAN single point, 3 runs (16 atoms): from 13 s (20 k-points) to 39 s (30 k-points, spin-polarised) on 4 vCPUs (Intel Xeon), summing to 89 s.", "r²SCAN relaxation, 3 runs (16 atoms): from 17 s (128 k-points, 2 steps) to 19 s (30 k-points, 6 steps) on 16 vCPUs (Intel Xeon), summing to 54 s.", "r²SCAN relaxation (16 atoms, 20 k-points, 6 steps): 33 s on 4 vCPUs (Intel Xeon).", "r²SCAN single point with band energies, 2 runs (16 atoms, 30 k-points): 6 s (bands at 34 k-points) and 16 s (bands at 60 k-points) on 16 vCPUs.", "r²SCAN single point with band energies, 2 runs (16 atoms, 30 k-points, bands at 17 k-points): 26 to 27 s each on 4 vCPUs (Intel Xeon).", "r²SCAN+SOC single point with band energies (16 atoms, 20 k-points, bands at 11 k-points): 25 s on 16 vCPUs (Intel Xeon).", "Together these used 41 vCPU-minutes."]}}